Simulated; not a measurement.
{"formula": "ZrCuSi2", "space_group": "P4/nmm", "property": "vacancy", "of": {"defect": "Si vacancy", "site": ["Si", "2c", 0.25, 0.25, 0.8342], "charge": 0}, "method": {"name": "r²SCAN supercell, relaxed in a fixed cell", "program": "dft", "known_error": "In 25 pure metals the vacancy's energy was 0.3 eV from the measured one on average and up to 1.1 eV off; no alloy or metallic compound was checked, and of magnetic compounds only two oxides, whose O vacancies were 0.3 and 0.9 eV too high."}, "notes": ["It is in a supercell of 64 atoms that repeats every 10.4 Å.", "In the compound the chemical potential of Si is at most its element's, and wherever it is lower, the vacancy costs less by as much.", "An element's sites are numbered in the order in which the structure lists them."], "structure": {"origin_choice": 2, "cell": {"a": 3.686, "c": 9.111}, "sites": [["Zr", "2c", 0.25, 0.25, 0.2652], ["Cu", "2a", 0.75, 0.25, 0], ["Si", "2b", 0.75, 0.25, 0.5], ["Si", "2c", 0.25, 0.25, 0.8342]], "relaxed_in": "r²SCAN", "starting_structure": "a calculated one from the Materials Project"}, "values": {"formation_energy_with_its_atom_put_in_its_element_eV": 2.11, "the_same_with_no_atom_moved_eV": 2.22, "element_as": "Si (space group Fd-3m)", "change_of_net_moment_muB": 0.0}, "ground_state": {"method": "r²SCAN", "program": "dft", "energy_above_hull_meV_per_atom": 23, "magnetic_order": "none"}, "notes_on_the_results": {"notes": ["Of the sites that DFT relaxed, the cheapest is Si2.", "Relaxing moves the nearest atoms: 4 Cu by 0.10 Å inwards; 4 Zr by 0.01 Å outwards.", "A learned potential (PET-OMat) gave DFT its first guesses, and found no other low minimum by pushing the atoms around this vacancy. Also relaxed: Si1, 0.09 eV higher (its largest move is Si's 0.06 Å)."]}, "run_times": {"this_property": ["The learned potential PET-OMat, relaxations of a supercell with a vacancy (63 atoms, 2 defect positions): 33 s on 16 vCPUs (AMD EPYC).", "r²SCAN relaxation in a fixed cell, 3 runs (16 k-points): from 22 s (64 atoms, 4 steps) to 25 s (63 atoms, 5 steps) on 16 vCPUs (AMD EPYC), summing to 71 s.", "r²SCAN single point, 8 runs (63 atoms): from 14 s (16 k-points) to 71 s (144 k-points) on 16 vCPUs (AMD EPYC), summing to 5.2 min.", "r²SCAN single point, 2 runs (8 atoms): 7 s (128 k-points) and 14 s (1,152 k-points) on 4 vCPUs (AMD EPYC).", "Together these used 1.9 vCPU-hours.", "Its runs, timed or not, include those on the perfect crystal, but not any shared ones behind its element's energy."]}}